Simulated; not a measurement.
{"formula": "Cs2TlYBr6", "space_group": "P2_1/c", "property": "electric field gradients and quadrupole couplings", "method": {"name": "r²SCAN+rVV10", "program": "dft", "known_error": "In our tests on 74 crystals, 83 quadrupole couplings of various elements lay typically 10% from the measured ones, and within 25% four times in five, though small ones can be far off."}, "notes": ["The gradients are for atoms at rest. Vzz is the tensor's principal value of largest size. A coupling is the size of eQVzz/h, for the isotope's tabulated quadrupole moment Q (Stone, IAEA, INDC(NDS)-0833, 2021). A site's number counts its element's sites in the structure's order.", "Spin–orbit coupling is left out, which can move the gradients at and beside Tl. In our tests it moved some heavy elements' by next to nothing, and Bi's in Bi₂Se₃ by over half.", "We haven't compared a gradient at Tl with measurement, so the known error doesn't cover it.", "The remaining notes are on the crystal's structure and ground state.", "The gap of a halide in r²SCAN+rVV10 is typically 25 to 35% too narrow, by our tests.", "With spin–orbit coupling a gap in r²SCAN+rVV10 is usually too narrow, so it needn't be nearer the real one than the gap without."], "structure": {"cell": {"a": 7.804, "b": 8.564, "c": 13.978, "beta": 122.96}, "sites": [["Cs", "4e", 0.2208, 0.0769, 0.7533], ["Tl", "2a", 0, 0, 0], ["Y", "2d", 0.5, 0, 0.5], ["Br", "4e", 0.1647, 0.17, 0.4648], ["Br", "4e", 0.2945, 0.7174, 0.4635], ["Br", "4e", 0.3426, 0.0121, 0.2672]], "relaxed_in": "r²SCAN+rVV10", "starting_structure": "a calculated one from the Alexandria database"}, "values": {"sites": {"Cs": {"Vzz_1e21_V_per_m2": -2.55, "asymmetry": 0.77, "isotope": "133Cs", "quadrupole_coupling_size_MHz": 0.212, "highest_NQR_line_MHz": 0.042}, "Tl": {"Vzz_1e21_V_per_m2": 2.82, "asymmetry": 0.78}, "Y": {"Vzz_1e21_V_per_m2": 0.89, "asymmetry": 0.71}, "Br1": {"Vzz_1e21_V_per_m2": 9.67, "asymmetry": 0.16, "Vzz_axis": "at 13° to its shortest bond (to Y)", "isotope": "79Br", "quadrupole_coupling_size_MHz": 72.2, "highest_NQR_line_MHz": 36.3}, "Br2": {"Vzz_1e21_V_per_m2": 10.3, "asymmetry": 0.22, "Vzz_axis": "towards a neighbouring Y", "isotope": "79Br", "quadrupole_coupling_size_MHz": 76.8, "highest_NQR_line_MHz": 38.7}, "Br3": {"Vzz_1e21_V_per_m2": 10.1, "asymmetry": 0.29, "Vzz_axis": "towards a neighbouring Y", "isotope": "79Br", "quadrupole_coupling_size_MHz": 75.3, "highest_NQR_line_MHz": 38.2}}}, "ground_state": {"method": "r²SCAN+rVV10", "program": "dft", "energy_above_hull_meV_per_atom": 22, "magnetic_order": "none"}, "notes_on_the_results": {"notes": ["By Löwdin's projections, Br1's p orbital along the axis of Vzz holds 1.74 electrons, and the two across it 1.84 each on average; Br2's p orbital along the axis of Vzz holds 1.74 electrons, and the two across it 1.84 each on average; Br3's p orbital along the axis of Vzz holds 1.74 electrons, and the two across it 1.84 each on average. These counts move charge from anions to cations, so they compare only between sites with like neighbours, and to about 0.03 electron. In our tests an imbalance of under 0.2 electron followed the gradient poorly."]}, "run_times": {"this_property": ["r²SCAN+rVV10 single point with electric field gradients (20 atoms, 60 k-points): 13 s on 16 vCPUs (AMD EPYC).", "r²SCAN+rVV10 single point (20 atoms, 60 k-points): 39 s on 16 vCPUs (Intel Xeon).", "Together these used 14 vCPU-minutes."]}}